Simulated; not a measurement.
{"material": "amorphous Si₂₈Te₆₅Se₇", "family": "selector and phase-change alloys", "design": {"base": "Te", "second": "Se", "second_percent": 7, "third": "Si", "third_percent": 28, "fourth": null, "fourth_percent": 0}, "nominal_atomic_percent": {"Se": 7.0, "Si": 28.0, "Te": 65.0}, "method": "One cell of this glass, which learned potentials quenched from the melt and DFT then relaxed. One cell's values scatter about the glass's. The melts were cooled under a load, which was chosen to bring six trial glasses near their measured densities. So fast a quench leaves more disorder than a real glass has, and the composition may really crystallise or unmix. VASP then calculated the cells in r²SCAN+rVV10 at one k-point, without spin. A cell counts as relaxed if no force is over 0.15 eV/Å. A learned potential proposes how the ions follow a strain or a field, and directions in which it slides are pinned. That can leave one cell's modulus a fifth too high. The moduli are Voigt's averages, an upper bound. Neighbours are counted within 0.4 Å of the sum of their covalent radii but not across four-membered rings, and their means are over the atoms. The mean bond length averages each kind of bond's median. The formation energy is from the elements' crystals and molecules, whose runs had their own cutoff and k-meshes, with no correction. The electrons' responses are plain r²SCAN's. The spectrum is of independent electrons on a finer mesh, with the empty bands raised by HSE06's shift. Tauc's line is fitted where α is 100,000 to 400,000 per cm. The index is at 1550 nm, from that spectrum alone. The index leaves out the defects' absorption, below the Tauc gap or under 0.25 eV in r²SCAN. A nearly gapless cell's index can be a fifth from the others'.", "check_against_measurements": {"summary": "Against measurements on chalcogenide films and glasses, this method's mean error, and its root-mean-square error in a change, were: density 3% low and 4% (32 cases, and 1 with no value); Young's modulus 14% low and 20% (32 cases); index 7% high and 11% (18 cases); dielectric constant κ 4% high and 24% (8 cases, and 2 with no value); Tauc gap 22% low and 29% (27 cases). Over amorphous materials of all sorts, they were 1% high and 2% for 50 bond lengths, and 1% high and 13% for 53 coordination numbers. Between like materials the Tauc gap did no better than predicting no change. There were too few cases to judge dielectric constant κ. No formation energy or thermal conductivity was compared.", "properties": {"density": {"bar": "met", "least_change_taken_as_resolved": "10%"}, "Young's modulus": {"bar": "missed, with an error in a change of 20%, against a bar of 13% and 44% for predicting no change", "least_change_taken_as_resolved": "22%"}, "refractive index": {"bar": "missed, with an error in a change of 11%, against a bar of 3.5% and 22% for predicting no change", "least_change_taken_as_resolved": "13%"}, "mean bond length": {"bar": "missed, with an error in a change of 2.7% among films, against a bar of 2% and 22% for predicting no change", "least_change_taken_as_resolved": "4%"}, "mean coordination number": {"bar": "missed, with an error in a change of 13% (15% among films), against a bar of 10% and 69% for predicting no change", "least_change_taken_as_resolved": "17%"}}, "failed": {"Tauc gap, between like materials": "an error in a change of 29%, against a bar of 9% and 24% for predicting no change"}}, "atoms_in_the_cell": {"Se": 7, "Si": 28, "Te": 65}, "density_g_per_cm3": 4.429, "youngs_modulus_gpa": 17.16, "mean_coordination": 2.58, "mean_bond_length_angstrom": 2.54, "formation_energy_ev_per_atom": -0.021, "static_dielectric_constant": 10.739, "refractive_index": 2.895, "tauc_gap_ev": 1.261, "bulk_modulus_gpa": 13.505, "shear_modulus_gpa": 6.66, "electronic_dielectric_constant": 8.002, "hse06_gap_between_levels_at_gamma_ev": 1.22, "failures": [], "structure_from_the_learned_potential": {"cubic_cell_side_angstrom": 15.224, "positions_angstrom": {"Se": [[14.773, 6.468, 4.184], [2.741, 1.402, 0.819], [0.854, 2.461, 3.568], [1.359, 12.104, 14.435], [6.172, 1.187, 6.81], [1.898, 0.83, 6.788], [9.02, 14.985, 5.163]], "Si": [[14.966, 11.749, 2.446], [13.906, 2.583, 4.346], [8.559, 13.28, 6.621], [2.306, 8.002, 9.298], [9.044, 0.837, 0.4], [0.711, 2.334, 1.278], [13.635, 11.914, 10.993], [11.261, 4.318, 9.65], [14.328, 11.902, 14.032], [14.487, 8.292, 2.803], [3.983, 7.194, 6.767], [5.312, 1.148, 8.969], [3.126, 1.617, 13.759], [7.639, 9.139, 0.991], [8.964, 5.803, 11.473], [12.883, 1.796, 7.268], [1.438, 10.869, 1.149], [9.359, 13.615, 3.361], [11.697, 12.136, 9.637], [5.314, 7.448, 3.322], [10.23, 11.662, 6.307], [5.897, 5.395, 4.218], [3.202, 14.228, 7.206], [5.608, 3.49, 11.298], [5.144, 14.538, 6.02], [14.666, 3.719, 13.529], [12.595, 6.003, 3.567], [2.649, 13.104, 3.879]], "Te": [[0.421, 14.044, 3.135], [7.886, 13.174, 12.796], [9.516, 3.308, 0.152], [6.416, 9.643, 12.411], [7.231, 9.086, 3.456], [13.889, 13.887, 12.536], [5.947, 5.591, 6.7], [0.465, 4.672, 0.382], [11.001, 5.968, 5.515], [14.411, 3.684, 6.565], [7.196, 1.668, 10.536], [9.633, 7.764, 12.969], [12.539, 11.959, 7.265], [10.584, 2.675, 7.846], [12.64, 2.287, 14.063], [7.184, 12.906, 2.199], [14.181, 0.669, 0.507], [6.775, 0.706, 1.444], [4.156, 14.17, 9.527], [1.897, 6.102, 7.715], [12.975, 11.692, 0.929], [6.843, 3.621, 1.132], [14.724, 10.226, 4.401], [12.195, 7.821, 1.873], [3.903, 3.201, 9.427], [10.003, 10.37, 10.28], [8.896, 11.274, 0.624], [2.218, 9.379, 12.761], [13.804, 5.773, 12.335], [2.639, 6.956, 11.549], [4.136, 11.024, 11.663], [2.433, 12.055, 6.193], [4.464, 9.015, 8.47], [10.213, 3.638, 11.87], [0.953, 8.417, 0.887], [11.831, 8.439, 6.425], [13.795, 0.351, 9.142], [13.469, 9.977, 12.605], [5.392, 9.357, 15.021], [12.27, 3.64, 2.754], [13.786, 4.64, 9.833], [9.348, 9.434, 7.128], [1.131, 1.423, 9.192], [4.224, 15.077, 3.75], [3.621, 11.405, 2.256], [6.451, 5.89, 11.261], [0.195, 9.26, 8.691], [0.535, 11.842, 9.637], [9.272, 0.277, 13.204], [10.707, 14.474, 9.836], [4.648, 6.555, 1.057], [10.629, 11.482, 3.855], [4.587, 3.702, 13.608], [4.197, 14.828, 13.028], [0.976, 2.048, 12.402], [4.12, 4.208, 2.84], [10.22, 11.611, 12.769], [3.269, 8.187, 4.563], [12.825, 0.453, 5.147], [10.066, 6.513, 9.312], [8.143, 4.558, 3.461], [8.176, 13.717, 9.051], [6.315, 12.259, 6.114], [10.803, 14.857, 1.74], [8.826, 7.015, 0.322]]}}, "structure_relaxed_by_dft": {"cubic_cell_side_angstrom": 15.343, "positions_angstrom": {"Se": [[14.926, 6.551, 4.218], [2.662, 1.308, 0.821], [0.827, 2.541, 3.562], [1.383, 12.091, 14.534], [6.185, 1.138, 6.982], [1.903, 0.763, 6.851], [9.108, 15.151, 5.352]], "Si": [[15.098, 11.886, 2.49], [14.015, 2.611, 4.368], [8.642, 13.404, 6.763], [2.331, 8.009, 9.349], [9.119, 0.868, 0.41], [0.671, 2.332, 1.273], [13.681, 11.991, 11.12], [11.356, 4.323, 9.621], [14.452, 11.957, 14.161], [14.612, 8.395, 2.883], [4.019, 7.25, 6.695], [5.311, 1.111, 9.136], [3.079, 1.47, 13.884], [7.763, 9.459, 0.851], [9.075, 5.695, 11.621], [13.023, 1.763, 7.327], [1.439, 10.965, 1.191], [9.463, 13.86, 3.495], [11.76, 12.254, 9.742], [5.398, 7.605, 3.191], [10.324, 11.804, 6.385], [5.899, 5.51, 4.04], [3.235, 14.303, 7.326], [5.63, 3.438, 11.483], [5.192, 14.597, 6.166], [14.751, 3.653, 13.584], [12.725, 6.092, 3.683], [2.708, 13.18, 3.976]], "Te": [[0.5, 14.154, 3.213], [7.918, 13.28, 12.815], [9.609, 3.343, 0.065], [6.353, 9.644, 12.459], [7.302, 9.263, 3.309], [13.985, 13.95, 12.686], [5.882, 5.542, 6.529], [0.408, 4.644, 0.323], [11.216, 6.033, 5.688], [14.596, 3.62, 6.613], [7.2, 1.594, 10.726], [9.856, 7.729, 12.937], [12.632, 12.055, 7.362], [10.716, 2.694, 7.786], [12.701, 2.248, 14.2], [7.314, 13.176, 2.276], [14.253, 0.661, 0.524], [6.8, 0.803, 1.384], [4.068, 14.285, 9.708], [1.903, 6.207, 7.646], [13.102, 11.909, 0.959], [6.89, 3.699, 0.975], [14.851, 10.358, 4.449], [12.283, 7.958, 2.037], [3.986, 3.248, 9.535], [10.075, 10.475, 10.32], [9.037, 11.623, 0.621], [2.223, 9.264, 12.883], [13.943, 5.713, 12.365], [2.646, 6.872, 11.564], [4.039, 10.929, 11.646], [2.484, 12.125, 6.287], [4.523, 8.96, 8.503], [10.399, 3.534, 11.831], [0.942, 8.503, 0.96], [11.975, 8.499, 6.669], [13.903, 0.347, 9.242], [13.52, 10.056, 12.755], [5.461, 9.628, 15.093], [12.334, 3.73, 2.85], [13.871, 4.781, 9.783], [9.44, 9.54, 7.106], [1.12, 1.436, 9.215], [4.308, 15.146, 3.866], [3.645, 11.555, 2.25], [6.57, 5.795, 11.774], [0.263, 9.351, 8.768], [0.498, 11.918, 9.796], [9.42, 0.148, 13.358], [10.778, 14.62, 9.878], [4.693, 6.774, 0.894], [10.739, 11.716, 3.915], [4.523, 3.573, 13.765], [4.155, 14.772, 13.242], [0.946, 1.976, 12.488], [4.115, 4.404, 2.589], [10.215, 11.634, 12.872], [3.39, 8.359, 4.519], [13.0, 0.436, 5.18], [9.97, 6.431, 9.372], [8.125, 4.589, 3.352], [8.214, 13.816, 9.203], [6.42, 12.338, 6.207], [10.874, 15.252, 1.966], [8.997, 7.348, 0.212]]}}, "run_times": ["melt and quench on a learned NEP in LAMMPS, and an anneal on PET-MAD-S 1.6, 6 runs (100 atoms): 985 to 1,109 s each on 4 vCPUs (AMD EPYC).", "r²SCAN+rVV10 relaxation in VASP, 6 runs (100 atoms): 670 to 1,442 s each on 16 vCPUs (AMD EPYC, Intel Xeon).", "r²SCAN response to a field in VASP, 4 runs (100 atoms): 1,415 to 3,661 s each on 16 vCPUs (AMD EPYC, Intel Xeon).", "r²SCAN+rVV10 force constants in VASP, 4 runs (100 atoms): 717 to 984 s each on 16 vCPUs (AMD EPYC, Intel Xeon).", "r²SCAN+rVV10 elastic constants in VASP, 6 runs (100 atoms): 938 to 1,477 s each on 16 vCPUs (AMD EPYC, Intel Xeon).", "HSE06 levels in VASP, 4 runs (100 atoms): 191 to 285 s each on 16 vCPUs (AMD EPYC, Intel Xeon).", "r²SCAN optical spectrum in VASP, 4 runs (100 atoms): 469 to 1,209 s each on 16 vCPUs (AMD EPYC, Intel Xeon)."]}